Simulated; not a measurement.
{"formula": "Y4NiAu3", "space_group": "Pmm2", "property": "Mössbauer parameters", "of": {"nucleus": "197Au"}, "method": {"name": "r²SCAN", "program": "dft", "known_error": "Those of linear gold(I) were 11 to 38% too small, and those of square-planar gold(III) up to 1.9 mm/s off, most of all where the measured one is near zero."}, "notes": ["Spin–orbit coupling is left out, which can move the gradients at and beside Au. In our tests it moved some heavy elements' by next to nothing, and Bi's in Bi₂Se₃ by over half.", "The line was fitted to shifts from −1.47 to +2.45 mm/s, so one outside that range may be further off."], "structure": {"cell": {"a": 3.764, "b": 4.58, "c": 10.643}, "sites": [["Y", "1a", 0, 0, 0], ["Y", "1b", 0, 0.5, 0.2926], ["Y", "1c", 0.5, 0, 0.5242], ["Y", "1d", 0.5, 0.5, 0.7869], ["Ni", "1a", 0, 0, 0.7304], ["Au", "1b", 0, 0.5, 0.574], ["Au", "1c", 0.5, 0, 0.2399], ["Au", "1d", 0.5, 0.5, 0.0635]], "relaxed_in": "r²SCAN", "starting_structure": "a calculated one from the Alexandria database"}, "values": {"sites": {"Au1": {"isomer_shift_mm_per_s": null, "quadrupole_splitting_mm_per_s": -2.72, "Vzz_1e21_V_per_m2": -24.3, "asymmetry": 0.6, "Vzz_axis": "along b"}, "Au2": {"isomer_shift_mm_per_s": null, "quadrupole_splitting_mm_per_s": 2.25, "Vzz_1e21_V_per_m2": 21.2, "asymmetry": 0.12, "Vzz_axis": "along a"}, "Au3": {"isomer_shift_mm_per_s": null, "quadrupole_splitting_mm_per_s": 2.15, "Vzz_1e21_V_per_m2": 19.6, "asymmetry": 0.45, "Vzz_axis": "along a"}}}, "ground_state": {"method": "r²SCAN", "program": "dft", "energy_above_hull_meV_per_atom": 13, "magnetic_order": "none"}, "notes_on_the_results": {"notes": ["The parameters are for atoms at rest. Velocities are for the γ ray of 77.3 keV. The splitting has the sign of eQVzz, for the ground level's tabulated quadrupole moment Q of +547 mb (Stone, IAEA, INDC(NDS)-0833, 2021). A site's number counts its element's sites in the structure's order.", "At Au1 the isomer shift comes out as +7.21 mm/s.", "At Au2 the isomer shift comes out as +6.53 mm/s.", "At Au3 the isomer shift comes out as +6.74 mm/s.", "By Löwdin's projections in the DFT code, Au1's d orbitals hold 9.56 electrons, and dxy + dx²−y² − (dxz + dyz)/2 − dz² is +0.01, with z along the axis of Vzz; Au2's d orbitals hold 9.58 electrons, and dxy + dx²−y² − (dxz + dyz)/2 − dz² is −0.02, with z along the axis of Vzz; Au3's d orbitals hold 9.57 electrons, and dxy + dx²−y² − (dxz + dyz)/2 − dz² is −0.03, with z along the axis of Vzz. These counts move charge from anions to cations, so they compare only between sites with like neighbours, and to about 0.03 electron. A positive imbalance makes Vzz more positive, but uneven p orbitals, which aren't counted, often outweigh it.", "The isomer shift is against a source in Pt, from the density at the nucleus by a straight line that is fitted to the measured shifts of 12 sites. It misses those by nearly a fifth of their range, so the shift isn't given as a value."]}, "run_times": {"this_property": ["r²SCAN single point with electric field gradients (8 atoms, 2,184 k-points): 2.0 min on 4 vCPUs (Intel Xeon).", "r²SCAN single point with electric field gradients on a coarser k-mesh as a check (8 atoms, 960 k-points): 1.7 min on 4 vCPUs (Intel Xeon).", "r²SCAN single point (8 atoms, 480 k-points): 51 s on 4 vCPUs (AMD EPYC).", "Together these used 18 vCPU-minutes."]}}